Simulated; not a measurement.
{"formula": "Na3GaF6", "space_group": "P2_1/c", "property": "surface energy and band edges", "of": {"face": "(0 0 1)", "termination": "Na, with F at 0.15 Å beneath it as cut"}, "method": {"name": "r²SCAN on a slab, with HSE06 for the band edges that are marked so", "program": "dft", "known_error": "In our tests on ten faces, ionisation energies were on average 0.4 eV off in HSE06 and 0.8 in r²SCAN, and up to 1.1 and 1.7 too low (MgO), and seven faces' affinities 0.3 and 0.4 eV off on average, and up to 0.9 and 1.2; the surface energy is untested."}, "notes": ["The band edges are the crystal's own, and leave out the face's states in the gap.", "The cut parts a slightly buckled plane of atoms, and a face that ends in the whole plane can have very different values.", "The cut breaks 32.5 Na–F (2.27 to 2.91 Å) bonds per nm², for the two new faces together.", "The slab is bare and stoichiometric. A learned potential (PET-OMat) chose its cut and starting positions, from which r²SCAN relaxed it, with its middle held. A reconstruction may have been missed.", "The remaining notes are on the crystal's structure and ground state.", "The gap of a halide in r²SCAN is typically 25 to 35% too narrow, by our tests."], "caution": "Some of these results are doubtful; see the notes after them.", "values": {"surface_energy_J_per_m2": 0.58, "ionisation_energy_eV": 7.99, "electron_affinity_eV": 0.84, "ionisation_energy_hse06_eV": 9.14, "electron_affinity_hse06_eV": 0.54, "gap_at_face_eV": 6.75, "filled_surface_states_above_valence_top_eV": 0.29, "empty_surface_states_below_conduction_bottom_eV": 0.11, "tensile_surface_stress_averaged_over_directions_N_per_m": -0.1, "outer_atoms_move_out_from_slab_middle_A": {"Na": -0.29}}, "structure": {"cell": {"a": 5.418, "b": 5.68, "c": 9.478, "beta": 124.32}, "sites": [["Na", "2a", 0, 0, 0], ["Na", "4e", 0.2255, 0.0613, 0.7449], ["Ga", "2d", 0.5, 0, 0.5], ["F", "4e", 0.1636, 0.1774, 0.4479], ["F", "4e", 0.2608, 0.7232, 0.4281], ["F", "4e", 0.3928, 0.0547, 0.2745]], "relaxed_in": "r²SCAN", "starting_structure": "a calculated one from the Open Quantum Materials Database", "slab": {"atoms": 60, "thickness_A": 23.5, "surface_cell": {"a": 5.42, "b": 5.68, "gamma": 90.0}}}, "ground_state": {"method": "r²SCAN", "program": "dft", "energy_above_hull_meV_per_atom": 0, "magnetic_order": "none"}, "notes_on_the_results": {"notes": ["The lowest of the face's empty states lies only 0.95 eV under the vacuum level, and so may reach well outside the face.", "The gap is wider than any in our tests, so the band edges may be off by more than in those."]}, "run_times": {"this_property": ["The learned potential PET-OMat, first guess at the structure, which DFT may not use (20 atoms): 12 s on 4 vCPUs (AMD EPYC).", "The learned potential PET-OMat, screening and relaxations of candidate slabs, 4 runs (at most 128 atoms): from 2.0 min (1 face) to 17 min (14 faces) on 16 vCPUs (AMD EPYC), summing to 24 min.", "r²SCAN relaxation in a fixed cell, 8 runs (9 k-points, cell with vacuum): from 19 s (40 atoms, 5 steps) to 59 s (60 atoms, 9 steps) on 16 vCPUs (AMD EPYC), summing to 4.1 min.", "r²SCAN single point, 8 runs (cell with vacuum): from 14 s to 28 s (both of those: 40 atoms, 12 k-points) on 16 vCPUs, summing to 2.8 min.", "r²SCAN single point, 7 runs: from 11 s (20 atoms, 60 k-points) to 36 s (40 atoms, 6 k-points, cell with vacuum) on 4 vCPUs, summing to 2.7 min.", "r²SCAN single point with band energies, 4 runs (60 atoms, cell with vacuum): from 48 s (16 k-points, bands at 28 k-points) to 1.7 min (12 k-points, bands at 29 k-points) on 16 vCPUs (AMD EPYC), summing to 4.2 min.", "r²SCAN single point with band energies, 2 runs (20 atoms, bands at 1 k-point): 8 s (24 k-points) and 8 s (36 k-points) on 4 vCPUs (AMD EPYC).", "HSE06 single point, 5 runs: from 14 s (20 atoms, 24 k-points) to 61 s (40 atoms, 6 k-points, cell with vacuum) on 16 vCPUs (AMD EPYC), summing to 4.0 min.", "Together these used 11 vCPU-hours.", "These runs were for 4 cuts of its faces together."]}}